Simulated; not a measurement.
{"formula": "GaF3", "space_group": "R-3c", "property": "shifts of the vibrations at Γ with pressure", "method": {"name": "harmonic modes at Γ, from force constants by perturbation theory in r²SCAN, in cells with 2% less and more volume, with the shape and atoms relaxed", "program": "The DFT code, with our own scripts for the modes and their slopes", "known_error": "In our tests on 14 insulators without moments, half of 62 measured slopes, all under 10 cm⁻¹ per GPa, were met within 0.4, and nine in ten within 1.1."}, "notes": ["A Grüneisen parameter is −d ln ν/d ln V, and a slope is that times the frequency over the bulk modulus, both at zero pressure and 0 K.", "In our tests, two codes' Grüneisen parameters differed by up to 0.15 for lines above 170 cm⁻¹, and mostly by up to 0.4 for those from 90 to 150, and none under 90 was compared. For a line near 90 cm⁻¹ that pressure softens fast, they were −5.9 and −4.4.", "Polar modes are taken at their transverse frequencies.", "The remaining notes are on the crystal's structure and ground state.", "The gap of a halide in r²SCAN is typically 25 to 35% too narrow, by our tests."], "values": {"highest_mode_slope_cm-1_per_GPa": 0.1, "highest_mode_gruneisen_parameter": 0.01, "least_gruneisen_parameter_of_modes_from_50_cm-1": 0.01, "modes": [{"frequency_cm-1": 147, "symmetry": "Eg", "allowed_in": "Raman", "gruneisen_parameter": 3.5, "slope_cm-1_per_GPa": 13.7, "kinetic_energy_and_motion": "F 100%"}, {"frequency_cm-1": 189, "symmetry": "Eu", "allowed_in": "infrared", "gruneisen_parameter": 0.09, "slope_cm-1_per_GPa": 0.5, "kinetic_energy_and_motion": "F 94%"}, {"frequency_cm-1": 217, "symmetry": "A2u", "allowed_in": "infrared", "gruneisen_parameter": 0.15, "slope_cm-1_per_GPa": 0.9, "kinetic_energy_and_motion": "F 67%, Ga 33%"}, {"frequency_cm-1": 221, "symmetry": "Eu", "allowed_in": "infrared", "gruneisen_parameter": 0.08, "slope_cm-1_per_GPa": 0.5, "kinetic_energy_and_motion": "Ga 61%, F 39%"}, {"frequency_cm-1": 230, "symmetry": "A1u", "allowed_in": "neither Raman nor infrared", "gruneisen_parameter": 0.86, "slope_cm-1_per_GPa": 5.3, "kinetic_energy_and_motion": "F 69%, Ga 31%"}, {"frequency_cm-1": 237, "symmetry": "A1g", "allowed_in": "Raman", "gruneisen_parameter": 2.96, "slope_cm-1_per_GPa": 18.6, "kinetic_energy_and_motion": "F 100%"}, {"frequency_cm-1": 308, "symmetry": "A2g", "allowed_in": "neither Raman nor infrared", "gruneisen_parameter": 0.78, "slope_cm-1_per_GPa": 6.3, "kinetic_energy_and_motion": "F 100%"}, {"frequency_cm-1": 337, "symmetry": "Eg", "allowed_in": "Raman", "gruneisen_parameter": 0.81, "slope_cm-1_per_GPa": 7.2, "kinetic_energy_and_motion": "F 100%"}, {"frequency_cm-1": 362, "symmetry": "Eu", "allowed_in": "infrared", "gruneisen_parameter": 0.67, "slope_cm-1_per_GPa": 6.5, "kinetic_energy_and_motion": "Ga 68%, F 32%"}, {"frequency_cm-1": 370, "symmetry": "A1u", "allowed_in": "neither Raman nor infrared", "gruneisen_parameter": 1.06, "slope_cm-1_per_GPa": 10.5, "kinetic_energy_and_motion": "Ga 69%, F 31%"}, {"frequency_cm-1": 420, "symmetry": "Eg", "allowed_in": "Raman", "gruneisen_parameter": 0.49, "slope_cm-1_per_GPa": 5.5, "kinetic_energy_and_motion": "F 100%; stretches Ga–F"}, {"frequency_cm-1": 556, "symmetry": "A2u", "allowed_in": "infrared", "gruneisen_parameter": 0.24, "slope_cm-1_per_GPa": 3.5, "kinetic_energy_and_motion": "F 88%; stretches Ga–F"}, {"frequency_cm-1": 569, "symmetry": "Eu", "allowed_in": "infrared", "gruneisen_parameter": 0.27, "slope_cm-1_per_GPa": 4.2, "kinetic_energy_and_motion": "F 90%; stretches Ga–F"}, {"frequency_cm-1": 663, "symmetry": "A2g", "allowed_in": "neither Raman nor infrared", "gruneisen_parameter": 0.01, "slope_cm-1_per_GPa": 0.1, "kinetic_energy_and_motion": "F 100%; stretches Ga–F"}], "bulk_modulus_GPa": 38, "percent_change_of_axes_for_1_percent_of_volume": {"a": 0.51, "c": -0.02}}, "measured": ["Measured: bulk modulus 28 GPa (powder, angle-dispersive X-ray diffraction up to 10 GPa)."], "structure": {"cell": {"a": 4.936, "c": 13.1}, "sites": [["Ga", "6b", 0, 0, 0], ["F", "18e", 0.3805, 0, 0.25]], "relaxed_in": "r²SCAN", "starting_structure": "a measured one from the Crystallography Open Database"}, "ground_state": {"method": "r²SCAN", "program": "dft", "energy_above_hull_meV_per_atom": 0, "magnetic_order": "none"}, "notes_on_the_results": {"notes": ["A separate calculation of its harmonic spectrum, by frozen waves, found no imaginary mode at its own wavevectors."]}, "run_times": {"this_property": ["r²SCAN relaxation in a fixed cell, 5 runs (8 atoms, 432 k-points): from 6 s (1 step) to 9 s (3 steps) on 4 vCPUs (AMD EPYC), summing to 38 s.", "r²SCAN DFPT Γ-point phonons with their ground state, 3 runs (8 atoms, 100 k-points): 28 s each on 4 vCPUs (Intel Xeon), summing to 84 s.", "Together these used 8.1 vCPU-minutes."]}}